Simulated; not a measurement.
{"formula": "C9H11MnN9O2", "space_group": "C2/c", "property": "dielectric response", "method": {"name": "r²SCAN+rVV10 finite displacements for the vibrations and the Born charges, by forces and Berry phases, and HSE06 perturbation theory for the electronic permittivity, at 0 K, in its magnetic order", "program": "dft", "known_error": "In our tests of this method on magnetic insulators in which HSE06 gave a value, most of them with a U, the electronic permittivity was typically 5% from the measured one (12 crystals, whose mean errors reached 10%), and the static one typically 7% (15, many measured at room temperature, whose mean errors reached 21%), but no tested crystal was molecular or hydrogen-bonded or was made of layers or chains."}, "notes": ["Perturbation theory here doesn't take r²SCAN with spin, so the electronic permittivity is HSE06's, on the same structure.", "Harmonic stretches of bonds to H lie several per cent above the real ones.", "Any group that turns in the real crystal, and would add to the static permittivity, is held here in one orientation.", "The indices and the reflectance, at normal incidence, hold well below the gap and above the vibrations, and the polarisability is by Clausius and Mossotti's relation. A single permittivity is a mean over directions, and the single index and the reflectance follow from the mean electronic permittivity. The principal indices are listed lowest first, and the birefringence is their spread.", "Tensors have x along a and y in the plane of a and b, and a Born tensor is that of the atom at its site's listed position, with a row for each direction of the field. An element's sites are numbered in the structure's order.", "The listed frequencies are harmonic, at Γ and transverse, with each degenerate set given once. Stability away from Γ wasn't calculated.", "The remaining notes are on the crystal's structure and ground state.", "r²SCAN makes azides too stable beside N₂. So an azide can seem stable though the real one would release energy by giving off N₂.", "Without a U, the gap in r²SCAN+rVV10 of a compound with moments on an open d shell can be several times too narrow.", "r²SCAN+rVV10 can choose the wrong magnetic order, or give one to a crystal that really has none."], "caution": "Some of these results are doubtful; see the notes after them.", "structure": {"cell": {"a": 17.115, "b": 11.692, "c": 6.374, "beta": 106.22}, "sites": [["Mn", "4e", 0, 0.0697, 0.25], ["C", "4e", 0, 0.5015, 0.25], ["C", "8f", 0.0679, 0.323, 0.2527], ["C", "8f", 0.0706, 0.442, 0.2567], ["C", "8f", 0.1386, 0.2533, 0.2446], ["C", "8f", 0.2174, 0.3079, 0.2494], ["O", "8f", 0.1855, 0.0766, 0.2037], ["N", "4e", 0, 0.2654, 0.25], ["N", "8f", 0.0619, 0.0783, 0.6154], ["N", "8f", 0.0796, 0.1725, 0.6913], ["N", "8f", 0.0968, 0.2628, 0.7592], ["N", "8f", 0.123, 0.1457, 0.2235], ["H", "4e", 0, 0.5939, 0.25], ["H", "8f", 0.126, 0.4877, 0.2604], ["H", "8f", 0.1557, 0.0031, 0.1712], ["H", "8f", 0.21, 0.3607, 0.1034], ["H", "8f", 0.2375, 0.3637, 0.3922], ["H", "8f", 0.2363, 0.2559, 0.7475]], "relaxed_in": "r²SCAN+rVV10", "starting_structure": "a measured one from the Crystallography Open Database"}, "values": {"static_permittivity": 4.2, "electronic_permittivity": 3.0, "ionic_permittivity": 1.2, "refractive_index": 1.73, "principal_refractive_indices": [1.539, 1.675, 1.958], "birefringence": 0.419, "reflectance_below_the_gap": 0.072, "electronic_polarisability_Å3_per_formula_unit": 29.3, "static_permittivity_tensor": [[3.57, 0, -0.09], [0, 5.17, 0], [-0.09, 0, 3.86]], "electronic_permittivity_tensor": [[2.8, 0, 0], [0, 3.84, 0], [0, 0, 2.37]], "born_charges_e": [{"site": "Mn", "mean": 2.2, "tensor": [[1.62, 0, -0.14], [0, 2.7, 0], [0.01, 0, 2.29]]}, {"site": "C1", "mean": 0.29, "tensor": [[0.4, 0, 0.01], [0, 0.43, 0], [0.06, 0, 0.04]]}, {"site": "C2", "mean": 0.45, "tensor": [[0.31, -0.71, -0.06], [-0.24, 0.83, 0.03], [-0.01, 0, 0.2]]}, {"site": "C3", "mean": -0.36, "tensor": [[-0.31, 0.54, 0.01], [0.18, -0.61, -0.02], [-0.02, -0.01, -0.17]]}, {"site": "C4", "mean": 0.38, "tensor": [[0.89, 0.36, 0.04], [0.1, 0.07, -0.11], [0.01, 0.05, 0.17]]}, {"site": "C5", "mean": -0.2, "tensor": [[-0.38, -0.11, 0.03], [-0.07, -0.29, 0.02], [-0.01, -0.05, 0.07]]}, {"site": "O", "mean": -1.2, "tensor": [[-1.17, 0.45, 0.02], [1.01, -2.04, -0.28], [0.08, -0.16, -0.4]]}, {"site": "N1", "mean": -0.7, "tensor": [[-0.78, 0, 0.04], [0, -0.9, 0], [-0.04, 0, -0.41]]}, {"site": "N2", "mean": -1.42, "tensor": [[-0.59, -0.29, -0.05], [-0.07, -2.54, -0.49], [-0.16, -0.6, -1.14]]}, {"site": "N3", "mean": 1.16, "tensor": [[0.01, 0.57, 0.26], [0.48, 3.09, 1.4], [0.22, 1.53, 0.37]]}, {"site": "N4", "mean": -1.01, "tensor": [[-0.37, -0.35, -0.16], [-0.26, -2.09, -0.73], [-0.1, -0.88, -0.55]]}, {"site": "N5", "mean": 0.12, "tensor": [[0.02, -0.7, -0.11], [-1.39, 0.67, 0.13], [-0.13, 0.09, -0.33]]}, {"site": "H1", "mean": 0.19, "tensor": [[0.12, 0, -0.03], [0, 0.3, 0], [-0.07, 0, 0.14]]}, {"site": "H2", "mean": 0.13, "tensor": [[0.04, -0.08, 0.02], [-0.1, 0.17, 0], [0.01, -0.01, 0.18]]}, {"site": "H3", "mean": 0.69, "tensor": [[0.48, 0.14, 0.06], [0.71, 1.23, 0.21], [0.09, 0.13, 0.35]]}, {"site": "H4", "mean": 0.09, "tensor": [[0.12, -0.01, 0], [-0.05, 0.12, 0.13], [-0.03, 0.1, 0.03]]}, {"site": "H5", "mean": 0.07, "tensor": [[0.1, -0.01, 0.03], [-0.05, 0.08, -0.14], [0.05, -0.08, 0.03]]}, {"site": "H6", "mean": 0.12, "tensor": [[0.17, 0.1, -0.02], [0.09, 0.06, 0.01], [0.02, 0.03, 0.14]]}], "infrared_active_frequencies_cm-1": [42, 55, 57, 89, 103, 111, 119, 130, 142, 145, 163, 166, 174, 191, 198, 203, 204, 218, 244, 248, 257, 267, 285, 297, 322, 327, 340, 345, 397, 402, 452, 458, 484, 531, 538, 628, 633, 642, 647, 658, 680, 701, 752, 764, 777, 820, 831, 854, 933, 961, 1000, 1022, 1034, 1038, 1045, 1052, 1056, 1117, 1158, 1176, 1206, 1307, 1331, 1332, 1354, 1358, 1383, 1385, 1442, 1453, 1458, 1471, 1474, 1484, 1494, 1515, 1589, 1616, 1687, 1689, 2132, 2155, 3018, 3019, 3076, 3077, 3160, 3160, 3188, 3190, 3208, 3237, 3249], "permittivity_that_each_adds": [0.1, 0.0, 0.0, 0.05, 0.09, 0.01, 0.0, 0.01, 0.04, 0.01, 0.02, 0.13, 0.03, 0.01, 0.03, 0.03, 0.08, 0.06, 0.08, 0.02, 0.05, 0.04, 0.0, 0.03, 0.01, 0.02, 0.0, 0.0, 0.01, 0.01, 0.0, 0.0, 0.0, 0.0, 0.0, 0.0, 0.0, 0.0, 0.0, 0.0, 0.0, 0.01, 0.02, 0.0, 0.0, 0.0, 0.01, 0.0, 0.0, 0.0, 0.0, 0.0, 0.02, 0.0, 0.0, 0.01, 0.01, 0.0, 0.0, 0.0, 0.0, 0.0, 0.01, 0.0, 0.0, 0.0, 0.0, 0.01, 0.0, 0.0, 0.0, 0.0, 0.0, 0.0, 0.0, 0.01, 0.0, 0.01, 0.0, 0.0, 0.01, 0.04, 0.0, 0.0, 0.0, 0.0, 0.0, 0.0, 0.0, 0.0, 0.0, 0.0, 0.02], "other_optical_frequencies_cm-1": [34, 69, 71, 87, 90, 101, 124, 131, 145, 148, 156, 164, 169, 173, 179, 180, 188, 202, 204, 206, 218, 219, 227, 242, 260, 263, 286, 318, 327, 342, 345, 395, 402, 452, 455, 484, 531, 539, 630, 634, 640, 647, 660, 679, 700, 752, 768, 778, 821, 841, 853, 922, 959, 997, 1022, 1037, 1041, 1051, 1054, 1062, 1117, 1158, 1176, 1206, 1313, 1333, 1336, 1356, 1359, 1389, 1390, 1436, 1455, 1459, 1480, 1482, 1482, 1490, 1510, 1591, 1617, 1686, 1690, 2141, 2179, 3019, 3020, 3078, 3078, 3160, 3160, 3188, 3189, 3208, 3244, 3246], "highest_polar_longitudinal_frequency_cm-1": 3275}, "ground_state": {"method": "r²SCAN+rVV10", "program": "dft", "energy_above_hull_meV_per_atom": 364, "magnetic_order": "ferromagnetic", "kind_of_order_is_decided_in_this_method": false}, "notes_on_the_results": {"notes": ["Of the 1.20 that the ions add to the mean permittivity, 0.13 comes from the vibration at 166 cm⁻¹ (kinetic energy 56% N, 20% Mn and 13% C) and 0.10 from that at 42 cm⁻¹ (65% C and 13% O). The polar vibrations' mean frequency, weighted by what each adds and taken over inverse squares, is 114 cm⁻¹.", "The lowest optical vibration's kinetic energy is 54% C and 28% N, and the highest one's 94% H.", "The lowest vibration at Γ, at 34 cm⁻¹, is too near zero to tell whether the crystal would distort.", "The structure's symmetry forbids piezoelectricity.", "For comparison, the crystal was relaxed again and calculated wholly in PBEsol, with a U of 3.9 eV on Mn, without dispersion forces. Its volume there is 9.6% larger. Its gap on the k-mesh is then 2.14 eV. That gives a mean electronic permittivity of 2.99 and a static one of 4.35, with the lowest vibration at 33 cm⁻¹. That relaxation, and any run in PBEsol with phonons or Berry phases, count in this record's times, but not in its values.", "The remaining notes are on the crystal's structure and ground state.", "The magnetic order is undecided, since the lowest states are too close to rank with confidence."]}, "run_times": {"this_property": ["r²SCAN+rVV10 finite-difference Γ-point phonons with their ground state (64 atoms, 32 k-points, spin-polarised): 86 min on 16 vCPUs (Intel Xeon).", "r²SCAN+rVV10 single point with Berry-phase polarisation, 97 runs (64 atoms, 45 k-points, spin-polarised): 38 s to 2.4 min each on 16 vCPUs (Intel Xeon), summing to 2.3 h.", "HSE06 single point (64 atoms, 9 k-points, spin-polarised): 71 s on 16 vCPUs (Intel Xeon).", "HSE06 DFPT permittivity and Born charges with their ground state (64 atoms, 9 k-points, further k-points of its own for the field's response, spin-polarised): 10 min on 32 vCPUs (Intel Xeon).", "PBEsol+U single point (64 atoms, 24 k-points, spin-polarised): 18 s on 16 vCPUs (Intel Xeon).", "PBEsol+U relaxation, 2 runs (64 atoms, spin-polarised): 69 s (24 k-points, 16 steps) and 72 s (72 k-points, 2 steps) on 16 vCPUs (Intel Xeon).", "PBEsol+U single point with band energies, 2 runs (64 atoms, 72 k-points, spin-polarised): 83 s (bands at 46 k-points) and 1.7 min (bands at 60 k-points) on 16 vCPUs (Intel Xeon).", "PBEsol+U DFPT Γ-point phonons, permittivity and Born charges with their ground state (64 atoms, 30 k-points, further k-points of its own for the field's response, spin-polarised): 11 min on 16 vCPUs (Intel Xeon).", "Together these used 70 vCPU-hours."]}}